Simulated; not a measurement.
{"formula": "KSn2VBr8", "space_group": "P-1", "property": "Bader charges", "method": {"name": "r²SCAN+U+rVV10 (U = 1 eV on V), with Bader's analysis of the density", "program": "our DFT code", "known_error": "In our tests on over 100 crystals, our DFT code's and VASP's mean charges of an element differed by 0.01 e in the median, and by about 0.3 e at most, in perchlorates, where our DFT code's match a calculation with all the electrons."}, "notes": ["A Bader charge is not an oxidation state: in a salt it's usually smaller, and in an alloy it also counts how the atoms share the space.", "Our own script averages the atoms' charges, and gives any maximum of the density on a bond between two like atoms of a non-metal or metalloid to those atoms.", "The values leave out spin–orbit coupling.", "The remaining notes are on the crystal's structure and ground state.", "In our tests on five chlorides and bromides, the gap in r²SCAN with a U was up to 1.5 eV too narrow.", "r²SCAN+U+rVV10 can choose the wrong magnetic order, or give one to a crystal that really has none."], "caution": "The crystal's structure or ground state is in some doubt; see the notes after the results.", "values": {"mean_charges_e": {"K": 0.87, "Sn": 1.2, "V": 1.62, "Br": -0.61}, "mean_basin_volumes_Å3": {"K": 23.3, "Sn": 26.0, "V": 10.3, "Br": 36.6}}, "structure": {"cell": {"a": 6.895, "b": 6.857, "c": 8.537, "alpha": 89.02, "beta": 71.88, "gamma": 97.88}, "sites": [["K", "1a", 0, 0, 0], ["Sn", "2i", 0.3506, 0.4467, 0.2681], ["V", "1b", 0, 0, 0.5], ["Br", "2i", 0.1012, 0.7008, 0.6113], ["Br", "2i", 0.2268, 0.2119, 0.6317], ["Br", "2i", 0.2527, 0.5495, -0.0083], ["Br", "2i", 0.3191, 0.0395, 0.227]], "relaxed_in": "r²SCAN+U+rVV10 (U = 1 eV on V)", "starting_structure": "a calculated one from the Alexandria database"}, "ground_state": {"method": "r²SCAN+U+rVV10", "program": "our DFT code", "energy_above_hull_meV_per_atom": 54, "magnetic_order": "antiferromagnetic", "kind_of_order_is_decided_in_this_method": false}, "notes_on_the_results": {"notes": ["The remaining notes are on the crystal's structure and ground state.", "The crystal's relaxation moved far from the starting structure.", "The magnetic order is undecided, since the lowest states are too close to rank with confidence.", "The gap depends on the order: in r²SCAN+U+rVV10 and on the same k-points, another state, with a net moment of 2.0 μB per formula unit, has a gap that is 0.18 eV narrower."]}, "run_times": {"this_property": ["Our DFT code, r²SCAN+U+rVV10 single point with Bader charges (24 atoms, 60 k-points, spin-polarised): 7.0 min on 16 vCPUs (Intel Xeon)."]}}